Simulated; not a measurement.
{"material": "amorphous Al₀.₆Ge₀.₄O₁.₇ on Si", "family": "amorphous insulators on silicon, germanium and other cubic channels", "design": {"channel": "Si", "host": "Al", "guest": "Ge", "share": 0.4, "nitrogen": 0}, "what": "one periodic stack of amorphous Al₀.₆Ge₀.₄O₁.₇ and Si(001), with two interfaces", "formula": "Al30Ge20O101Si88", "method": "A stack is periodic, with two abrupt interfaces on Si(001), and has no native oxide, interlayer, hydrogen or fixed charge. The insulator has just enough extra anions to take the electrons of the faces' cut bonds. The insulator was melted and quenched between the faces by the learned potential PET-MAD, with every mass set to 25 u, under restraints that keep the channel whole, its back bonds free of anions, the anions apart and the film unpolarised. Then r²SCAN relaxed it for up to about eight steps at one k-point, with the channel's inner planes held, and lined up the two sides by the potentials at their atoms. The insulator's edges are medians over 6 cells of the glass alone, which PET-MAD quenched and r²SCAN relaxed. They are from PBE0 with 1/ε∞ of exact exchange, in one snapshot of PET-MAD's zero-point and 300 K vibrations. The channel's edges are HSE06's at r²SCAN's lattice, with the valence edge raised as spin–orbit coupling raises r²SCAN's. The code is our DFT code, but for the channel's lattice and spin–orbit shift and the glass's ε∞, which are VASP's.", "check_against_measurements": {"summary": "This method failed its check, against internal photoemission from one group on 12 channels and photoemission from seven groups on silicon. Between channels, a change in the insulator's conduction edge over the channel's valence edge was 0.68 eV off (root mean square), where 0.5 was allowed and predicting no change gives 0.70. A change of insulator was 0.69 eV off for electrons, against 0.64, and 0.87 for holes, against 0.92. Without silica, both were about twice as far off as predicting no change. Against internal photoemission, the conduction edges of insulators other than silica lay 0.5 eV too low on silicon, on average, and 0.5 eV too high on germanium. Barriers for holes were 0.7 eV too high on average, and Al₂O₃'s and HfO₂'s on silicon 0.9 to 2.3 eV too high. Nine of the alloy channels weren't compared, SiGe among them. The channel's gap, which the barrier for electrons subtracts, is unchecked, as are the density, the permittivity and the bonds.", "properties": {}}, "caveats": ["The potential feels no long-range field, and it sets where the ions near the interface end up, and so the interface's dipole. Melting eight pairs again in r²SCAN moved their mean barriers by up to 0.7 eV, and the standard errors leave that out.", "A stack has a gap if r²SCAN gives it over 0.3 eV at its one k-point. The others are averaged in, and the mean is unsound if they are the majority.", "By our own rule, a cell is partly crystallised if its cations' strongest Bragg peak is over half a perfect crystal's. Glassy ones have 0.15 to 0.4 of it, and some lie between.", "The hybrid's gaps of these glasses can miss those of real films by about 2 eV either way. Silica's is 9.9 eV against a measured 8.9 (Afanas'ev and Stesmans, 2000)."], "why_null": "On silicon, melts by this potential put the conduction edges of Al₂O₃, AlN and ZrO₂ 0.9 to 1.7 eV below those from internal photoemission, so such melts' barriers are left null where the cations are mostly Al or mostly Zr.", "against_photoemission": "This very pair wasn't compared. In the check's Al₂O₃ on Si, the insulator's conduction edge over the channel's valence edge is 1.37 eV below the median of 4 series of measurements (whose values span 0.6 eV), and the barrier for holes is 1.87 eV above the median of 6 series of measurements (whose values span 1.0 eV). This design may miss by another amount.", "this_stack": {"electron_barrier_ev": null, "hole_barrier_ev": null, "r2scan_gap_at_one_k_point_ev": 0.058}, "mean_of_all_stacks": {"electron_barrier_ev": null, "hole_barrier_ev": null, "percent_with_a_gap": 0.0}, "partly_crystallised": false, "strongest_bragg_peak_of_the_cations": 0.187, "mean_atom_of_the_channel_faces": {"bonds_to_insulator_anions": 2.125, "bonds_to_insulator_cations": 0.0, "bonds_along_the_face": 0.0, "share_with_under_four_bonds": 0.0}, "largest_force_left_ev_angstrom": 1.34, "quench_ps": 14.4, "structure_from_learned_potential": {"lattice_angstrom": [[10.88, 0.0, 0.0], [0.0, 10.88, 0.0], [0.0, 0.0, 32.464]], "sites_fractional": [["Si", 0.977, 0.984, 0.4153], ["Si", 0.2563, 0.2827, 0.4358], ["Si", 0.9751, 0.4841, 0.4168], ["Si", 0.2773, 0.773, 0.4177], ["Si", 0.4766, 0.9903, 0.4235], ["Si", 0.7807, 0.2633, 0.4227], ["Si", 0.4624, 0.4963, 0.4234], ["Si", 0.7653, 0.7758, 0.4221], ["Si", 0.1241, 0.3741, 0.3762], ["Si", 0.3652, 0.1326, 0.3806], ["Si", 0.1275, 0.8763, 0.3776], ["Si", 0.3762, 0.6299, 0.3735], ["Si", 0.6193, 0.3751, 0.3855], ["Si", 0.8739, 0.1292, 0.3737], ["Si", 0.6191, 0.8814, 0.3792], ["Si", 0.8652, 0.6278, 0.3779], ["Si", 0.0025, 0.2511, 0.334], ["Si", 0.2508, 0.0039, 0.3362], ["Si", 0.9996, 0.7486, 0.3364], ["Si", 0.2487, 0.5005, 0.3347], ["Si", 0.4989, 0.2516, 0.3387], ["Si", 0.7463, 0.0, 0.3352], ["Si", 0.5047, 0.7536, 0.3347], ["Si", 0.7421, 0.4961, 0.3378], ["Si", 0.125, 0.125, 0.2932], ["Si", 0.375, 0.375, 0.2932], ["Si", 0.125, 0.625, 0.2932], ["Si", 0.375, 0.875, 0.2932], ["Si", 0.625, 0.125, 0.2932], ["Si", 0.875, 0.375, 0.2932], ["Si", 0.625, 0.625, 0.2932], ["Si", 0.875, 0.875, 0.2932], ["Si", 0.0, 0.0, 0.2513], ["Si", 0.25, 0.25, 0.2513], ["Si", 0.0, 0.5, 0.2513], ["Si", 0.25, 0.75, 0.2513], ["Si", 0.5, 0.0, 0.2513], ["Si", 0.75, 0.25, 0.2513], ["Si", 0.5, 0.5, 0.2513], ["Si", 0.75, 0.75, 0.2513], ["Si", 0.125, 0.375, 0.2095], ["Si", 0.375, 0.125, 0.2095], ["Si", 0.125, 0.875, 0.2095], ["Si", 0.375, 0.625, 0.2095], ["Si", 0.625, 0.375, 0.2095], ["Si", 0.875, 0.125, 0.2095], ["Si", 0.625, 0.875, 0.2095], ["Si", 0.875, 0.625, 0.2095], ["Si", 0.0, 0.25, 0.1676], ["Si", 0.25, 0.0, 0.1676], ["Si", 0.0, 0.75, 0.1676], ["Si", 0.25, 0.5, 0.1676], ["Si", 0.5, 0.25, 0.1676], ["Si", 0.75, 0.0, 0.1676], ["Si", 0.5, 0.75, 0.1676], ["Si", 0.75, 0.5, 0.1676], ["Si", 0.125, 0.125, 0.1257], ["Si", 0.375, 0.375, 0.1257], ["Si", 0.125, 0.625, 0.1257], ["Si", 0.375, 0.875, 0.1257], ["Si", 0.625, 0.125, 0.1257], ["Si", 0.875, 0.375, 0.1257], ["Si", 0.625, 0.625, 0.1257], ["Si", 0.875, 0.875, 0.1257], ["Si", 0.0068, 0.995, 0.0827], ["Si", 0.2538, 0.242, 0.0839], ["Si", 0.011, 0.4936, 0.0839], ["Si", 0.2487, 0.7454, 0.0816], ["Si", 0.5095, 0.9921, 0.0834], ["Si", 0.7474, 0.2511, 0.0842], ["Si", 0.4967, 0.5049, 0.0821], ["Si", 0.7487, 0.7515, 0.0828], ["Si", 0.1254, 0.3584, 0.0411], ["Si", 0.3846, 0.1169, 0.0438], ["Si", 0.1285, 0.8676, 0.0371], ["Si", 0.36, 0.6131, 0.0366], ["Si", 0.631, 0.3851, 0.0419], ["Si", 0.8708, 0.1185, 0.0454], ["Si", 0.6232, 0.8663, 0.0364], ["Si", 0.8799, 0.6192, 0.0474], ["Si", 0.9719, 0.2572, 0.0017], ["Si", 0.2862, 0.9762, 0.9981], ["Si", 0.0097, 0.7982, 0.9779], ["Si", 0.2594, 0.4455, 0.9921], ["Si", 0.4901, 0.2645, 0.0042], ["Si", 0.7833, 0.9729, 0.9992], ["Si", 0.4731, 0.7512, 0.9951], ["Si", 0.7875, 0.488, 0.0016], ["O", 0.5006, 0.7514, 0.7552], ["Al", 0.6622, 0.0912, 0.7597], ["O", 0.1904, 0.0947, 0.5909], ["O", 0.8869, 0.877, 0.6916], ["O", 0.621, 0.1191, 0.8115], ["O", 0.1259, 0.4778, 0.6367], ["O", 0.9441, 0.5897, 0.8073], ["Ge", 0.4793, 0.0079, 0.6884], ["O", 0.1401, 0.9745, 0.6909], ["O", 0.2015, 0.9722, 0.878], ["Ge", 0.1157, 0.4573, 0.4931], ["Al", 0.5513, 0.0331, 0.8574], ["Ge", 0.2769, 0.0895, 0.9075], ["O", 0.8058, 0.3632, 0.68], ["Ge", 0.0432, 0.7244, 0.8063], ["O", 0.5298, 0.4514, 0.7437], ["Al", 0.4296, 0.4552, 0.6928], ["Ge", 0.8098, 0.1844, 0.681], ["Al", 0.2301, 0.4939, 0.7696], ["O", 0.9758, 0.6601, 0.9637], ["O", 0.0234, 0.5455, 0.4599], ["O", 0.8823, 0.3764, 0.9921], ["O", 0.5185, 0.3524, 0.8217], ["Ge", 0.033, 0.2825, 0.7592], ["Al", 0.5844, 0.0243, 0.5176], ["O", 0.4189, 0.0137, 0.8935], ["O", 0.3231, 0.3008, 0.5589], ["O", 0.3638, 0.5287, 0.8041], ["O", 0.5913, 0.872, 0.5407], ["O", 0.3458, 0.3791, 0.6512], ["O", 0.5217, 0.6734, 0.9566], ["O", 0.4721, 0.5729, 0.4653], ["O", 0.0825, 0.8706, 0.943], ["Ge", 0.8114, 0.7374, 0.6824], ["O", 0.4211, 0.6113, 0.6833], ["O", 0.661, 0.9295, 0.8744], ["Al", 0.675, 0.3804, 0.6338], ["O", 0.2885, 0.9147, 0.7552], ["O", 0.7837, 0.3335, 0.8377], ["O", 0.605, 0.0166, 0.6562], ["Ge", 0.6422, 0.2643, 0.836], ["Ge", 0.4686, 0.7941, 0.5689], ["O", 0.9425, 0.1439, 0.533], ["O", 0.0291, 0.3337, 0.8726], ["O", 0.2634, 0.2416, 0.8958], ["O", 0.779, 0.3527, 0.5458], ["Ge", 0.6929, 0.6486, 0.5966], ["O", 0.9888, 0.6128, 0.576], ["O", 0.4151, 0.8588, 0.6843], ["O", 0.0467, 0.4044, 0.7139], ["Ge", 0.2214, 0.8303, 0.7137], ["O", 0.6392, 0.1253, 0.5596], ["O", 0.6511, 0.7268, 0.6785], ["Ge", 0.946, 0.7592, 0.589], ["Ge", 0.39, 0.2258, 0.5168], ["O", 0.6788, 0.2273, 0.7333], ["Al", 0.2742, 0.6209, 0.8407], ["Ge", 0.5057, 0.7287, 0.7016], ["O", 0.003, 0.1866, 0.9599], ["Al", 0.6009, 0.1172, 0.6137], ["O", 0.4145, 0.0709, 0.5341], ["O", 0.7991, 0.7844, 0.8165], ["O", 0.3802, 0.866, 0.9828], ["O", 0.3807, 0.7243, 0.533], ["Al", 0.6329, 0.2898, 0.5474], ["Al", 0.3431, 0.63, 0.4935], ["O", 0.6448, 0.5795, 0.8098], ["O", 0.376, 0.8807, 0.4297], ["O", 0.3518, 0.3958, 0.4295], ["O", 0.5954, 0.4258, 0.9162], ["O", 0.5609, 0.3552, 0.5922], ["O", 0.8921, 0.7928, 0.8982], ["O", 0.9537, 0.0342, 0.8888], ["O", 0.79, 0.4813, 0.7458], ["O", 0.7994, 0.2579, 0.9178], ["Al", 0.0067, 0.9365, 0.6603], ["O", 0.7346, 0.7454, 0.4692], ["Al", 0.2109, 0.118, 0.7049], ["O", 0.0057, 0.836, 0.77], ["O", 0.2472, 0.5143, 0.5128], ["O", 0.9918, 0.3019, 0.6004], ["O", 0.153, 0.2273, 0.6656], ["O", 0.7738, 0.0409, 0.9561], ["Al", 0.3416, 0.8929, 0.8621], ["O", 0.0443, 0.8348, 0.6211], ["O", 0.9096, 0.5173, 0.8862], ["O", 0.8739, 0.3798, 0.4289], ["Al", 0.7836, 0.6045, 0.7834], ["O", 0.5328, 0.2902, 0.5059], ["O", 0.7434, 0.5135, 0.6164], ["O", 0.8953, 0.8393, 0.5448], ["O", 0.4406, 0.1522, 0.6134], ["O", 0.0333, 0.4083, 0.5376], ["O", 0.9104, 0.6143, 0.6811], ["O", 0.3481, 0.7373, 0.864], ["O", 0.0863, 0.784, 0.8526], ["Al", 0.0483, 0.4758, 0.5925], ["O", 0.1952, 0.4447, 0.9479], ["O", 0.4484, 0.9409, 0.8227], ["Ge", 0.8453, 0.8605, 0.7669], ["Al", 0.6339, 0.2736, 0.9247], ["Ge", 0.9208, 0.2883, 0.5498], ["Al", 0.8703, 0.3593, 0.8832], ["Al", 0.9042, 0.4726, 0.704], ["O", 0.7895, 0.7254, 0.7439], ["O", 0.5387, 0.032, 0.4651], ["Al", 0.6179, 0.5775, 0.9279], ["O", 0.1687, 0.1984, 0.7481], ["O", 0.5648, 0.206, 0.9669], ["O", 0.5399, 0.9984, 0.7411], ["O", 0.9944, 0.0393, 0.4603], ["O", 0.1804, 0.5109, 0.8659], ["Ge", 0.7493, 0.8117, 0.52], ["O", 0.2809, 0.4449, 0.7216], ["Al", 0.6708, 0.3853, 0.7212], ["O", 0.3667, 0.1149, 0.6937], ["O", 0.7961, 0.0061, 0.7631], ["O", 0.5394, 0.6909, 0.603], ["O", 0.7056, 0.6691, 0.8936], ["Al", 0.8887, 0.1176, 0.9273], ["Ge", 0.7549, 0.8071, 0.8689], ["Al", 0.3434, 0.0513, 0.5842], ["O", 0.8758, 0.8748, 0.4199], ["O", 0.113, 0.4077, 0.7941], ["O", 0.2419, 0.7013, 0.4583], ["O", 0.8039, 0.7537, 0.6205], ["O", 0.2537, 0.0677, 0.9604], ["O", 0.5892, 0.1861, 0.8811], ["O", 0.7219, 0.6656, 0.5441], ["Al", 0.1714, 0.3735, 0.8995], ["O", 0.5776, 0.4003, 0.6758], ["O", 0.3821, 0.3597, 0.9898], ["Al", 0.1863, 0.3933, 0.6766], ["O", 0.7575, 0.5621, 0.959], ["Al", 0.4402, 0.8946, 0.7707], ["O", 0.8794, 0.8579, 0.9948], ["Al", 0.8715, 0.6374, 0.9204], ["Al", 0.8676, 0.079, 0.491], ["Ge", 0.0828, 0.1706, 0.6198], ["O", 0.1334, 0.3251, 0.4622], ["Al", 0.036, 0.4729, 0.8397], ["O", 0.7483, 0.974, 0.5023], ["Al", 0.0398, 0.8993, 0.8906], ["Ge", 0.5208, 0.4926, 0.7954], ["O", 0.7751, 0.1904, 0.4652], ["O", 0.965, 0.0769, 0.6369], ["Al", 0.4057, 0.3131, 0.6063], ["O", 0.1818, 0.6454, 0.7928], ["O", 0.7152, 0.2181, 0.6328], ["O", 0.3915, 0.9045, 0.5964], ["O", 0.3163, 0.1913, 0.4699]]}, "structure_after_r2scan": {"lattice_angstrom": [[10.88, 0.0, 0.0], [0.0, 10.88, 0.0], [0.0, 0.0, 32.464]], "sites_fractional": [["Si", 0.9743, 0.9786, 0.4165], ["Si", 0.2845, 0.2659, 0.4337], ["Si", 0.9537, 0.4962, 0.4161], ["Si", 0.2793, 0.7706, 0.4199], ["Si", 0.4732, 0.992, 0.4235], ["Si", 0.7804, 0.2606, 0.4233], ["Si", 0.4727, 0.4926, 0.4217], ["Si", 0.7551, 0.7793, 0.4217], ["Si", 0.0977, 0.4023, 0.3749], ["Si", 0.3591, 0.1335, 0.3812], ["Si", 0.1267, 0.8718, 0.3787], ["Si", 0.3796, 0.6309, 0.3741], ["Si", 0.6231, 0.3717, 0.3834], ["Si", 0.8751, 0.1267, 0.3745], ["Si", 0.6143, 0.8871, 0.3792], ["Si", 0.8516, 0.6366, 0.3764], ["Si", 0.0022, 0.2496, 0.335], ["Si", 0.248, 0.0001, 0.3366], ["Si", 0.998, 0.7487, 0.3366], ["Si", 0.2529, 0.5026, 0.3358], ["Si", 0.4977, 0.2495, 0.3385], ["Si", 0.7465, 0.0003, 0.3355], ["Si", 0.5047, 0.7551, 0.3348], ["Si", 0.7418, 0.4944, 0.3367], ["Si", 0.125, 0.125, 0.2932], ["Si", 0.375, 0.375, 0.2932], ["Si", 0.125, 0.625, 0.2932], ["Si", 0.375, 0.875, 0.2932], ["Si", 0.625, 0.125, 0.2932], ["Si", 0.875, 0.375, 0.2932], ["Si", 0.625, 0.625, 0.2932], ["Si", 0.875, 0.875, 0.2932], ["Si", 0.0, 0.0, 0.2513], ["Si", 0.25, 0.25, 0.2513], ["Si", 0.0, 0.5, 0.2513], ["Si", 0.25, 0.75, 0.2513], ["Si", 0.5, 0.0, 0.2513], ["Si", 0.75, 0.25, 0.2513], ["Si", 0.5, 0.5, 0.2513], ["Si", 0.75, 0.75, 0.2513], ["Si", 0.125, 0.375, 0.2095], ["Si", 0.375, 0.125, 0.2095], ["Si", 0.125, 0.875, 0.2095], ["Si", 0.375, 0.625, 0.2095], ["Si", 0.625, 0.375, 0.2095], ["Si", 0.875, 0.125, 0.2095], ["Si", 0.625, 0.875, 0.2095], ["Si", 0.875, 0.625, 0.2095], ["Si", 0.0, 0.25, 0.1676], ["Si", 0.25, 0.0, 0.1676], ["Si", 0.0, 0.75, 0.1676], ["Si", 0.25, 0.5, 0.1676], ["Si", 0.5, 0.25, 0.1676], ["Si", 0.75, 0.0, 0.1676], ["Si", 0.5, 0.75, 0.1676], ["Si", 0.75, 0.5, 0.1676], ["Si", 0.125, 0.125, 0.1257], ["Si", 0.375, 0.375, 0.1257], ["Si", 0.125, 0.625, 0.1257], ["Si", 0.375, 0.875, 0.1257], ["Si", 0.625, 0.125, 0.1257], ["Si", 0.875, 0.375, 0.1257], ["Si", 0.625, 0.625, 0.1257], ["Si", 0.875, 0.875, 0.1257], ["Si", 0.0036, 0.9993, 0.0841], ["Si", 0.252, 0.2435, 0.0842], ["Si", 0.0111, 0.4973, 0.0821], ["Si", 0.2492, 0.7455, 0.0827], ["Si", 0.5084, 0.9924, 0.0837], ["Si", 0.746, 0.2521, 0.0855], ["Si", 0.4935, 0.5063, 0.083], ["Si", 0.7531, 0.7518, 0.0803], ["Si", 0.1212, 0.3558, 0.0409], ["Si", 0.3809, 0.1165, 0.0447], ["Si", 0.1287, 0.8736, 0.0409], ["Si", 0.3568, 0.6123, 0.0375], ["Si", 0.6209, 0.3786, 0.0444], ["Si", 0.8665, 0.1209, 0.0466], ["Si", 0.6194, 0.8654, 0.0366], ["Si", 0.8848, 0.6194, 0.039], ["Si", 0.9667, 0.2552, 0.002], ["Si", 0.2828, 0.9761, 0.0007], ["Si", 0.0082, 0.8071, 0.9861], ["Si", 0.256, 0.4466, 0.9939], ["Si", 0.4833, 0.2634, 0.0054], ["Si", 0.7731, 0.9807, 0.0013], ["Si", 0.4676, 0.7519, 0.9971], ["Si", 0.7727, 0.4753, 0.0051], ["O", 0.5038, 0.7521, 0.7568], ["Al", 0.6618, 0.0871, 0.7611], ["O", 0.1935, 0.0956, 0.5883], ["O", 0.8916, 0.8734, 0.6889], ["O", 0.6206, 0.1201, 0.8126], ["O", 0.1313, 0.471, 0.6362], ["O", 0.9431, 0.5782, 0.8109], ["Ge", 0.4807, 0.0018, 0.6889], ["O", 0.1432, 0.9657, 0.6876], ["O", 0.1955, 0.9646, 0.8811], ["Ge", 0.1185, 0.4412, 0.4838], ["Al", 0.5474, 0.0321, 0.8588], ["Ge", 0.2691, 0.0856, 0.9096], ["O", 0.8074, 0.3595, 0.6801], ["Ge", 0.0383, 0.7176, 0.8105], ["O", 0.5317, 0.4389, 0.7456], ["Al", 0.4328, 0.4492, 0.6951], ["Ge", 0.8151, 0.1796, 0.6823], ["Al", 0.2328, 0.4929, 0.77], ["O", 0.9539, 0.6624, 0.981], ["O", 0.0227, 0.5443, 0.4577], ["O", 0.8708, 0.3694, 0.992], ["O", 0.5169, 0.3529, 0.8248], ["Ge", 0.0376, 0.2742, 0.7585], ["Al", 0.5797, 0.0206, 0.5179], ["O", 0.4128, 0.0147, 0.8947], ["O", 0.3259, 0.3083, 0.5635], ["O", 0.3648, 0.5299, 0.8042], ["O", 0.5793, 0.864, 0.5385], ["O", 0.3497, 0.3715, 0.6542], ["O", 0.5104, 0.6714, 0.9583], ["O", 0.479, 0.5667, 0.4638], ["O", 0.0804, 0.8478, 0.946], ["Ge", 0.8167, 0.7342, 0.6837], ["O", 0.4263, 0.6057, 0.6869], ["O", 0.6552, 0.9262, 0.8762], ["Al", 0.6806, 0.3741, 0.6356], ["O", 0.2876, 0.9109, 0.7559], ["O", 0.7804, 0.3384, 0.8405], ["O", 0.6054, 0.0094, 0.6561], ["Ge", 0.6412, 0.2638, 0.8384], ["Ge", 0.464, 0.782, 0.569], ["O", 0.9382, 0.133, 0.5339], ["O", 0.0244, 0.336, 0.8735], ["O", 0.2534, 0.2381, 0.8984], ["O", 0.7834, 0.3479, 0.5443], ["Ge", 0.6916, 0.6424, 0.5972], ["O", 0.9918, 0.5984, 0.5732], ["O", 0.4191, 0.8521, 0.6845], ["O", 0.048, 0.3961, 0.7135], ["Ge", 0.2193, 0.8259, 0.715], ["O", 0.6409, 0.1203, 0.5597], ["O", 0.657, 0.7182, 0.6809], ["Ge", 0.9458, 0.7457, 0.5865], ["Ge", 0.3915, 0.2328, 0.522], ["O", 0.6849, 0.2186, 0.7322], ["Al", 0.2745, 0.6177, 0.8421], ["Ge", 0.5105, 0.7257, 0.7034], ["O", 0.997, 0.1839, 0.9601], ["Al", 0.6053, 0.1119, 0.6142], ["O", 0.4151, 0.0735, 0.5349], ["O", 0.8021, 0.7787, 0.8228], ["O", 0.373, 0.8651, 0.9845], ["O", 0.381, 0.6911, 0.5367], ["Al", 0.6375, 0.2857, 0.5488], ["Al", 0.3486, 0.6129, 0.493], ["O", 0.6457, 0.5762, 0.8103], ["O", 0.372, 0.883, 0.4308], ["O", 0.3701, 0.3829, 0.4239], ["O", 0.5874, 0.4211, 0.9186], ["O", 0.5659, 0.3458, 0.5942], ["O", 0.8824, 0.7868, 0.9066], ["O", 0.9478, 0.0222, 0.892], ["O", 0.7923, 0.4735, 0.7467], ["O", 0.7941, 0.2547, 0.9185], ["Al", 0.0096, 0.9278, 0.6565], ["O", 0.7252, 0.74, 0.4681], ["Al", 0.2109, 0.1096, 0.7027], ["O", 0.0027, 0.8328, 0.7754], ["O", 0.2592, 0.4801, 0.5012], ["O", 0.9994, 0.3004, 0.5962], ["O", 0.1532, 0.2219, 0.6642], ["O", 0.764, 0.0417, 0.957], ["Al", 0.3383, 0.8922, 0.8638], ["O", 0.0458, 0.8246, 0.6173], ["O", 0.9033, 0.5161, 0.8971], ["O", 0.8671, 0.3817, 0.4303], ["Al", 0.7859, 0.5936, 0.7846], ["O", 0.5334, 0.2927, 0.5081], ["O", 0.7437, 0.5064, 0.6159], ["O", 0.8902, 0.8242, 0.5424], ["O", 0.4435, 0.1447, 0.6133], ["O", 0.0423, 0.3897, 0.5291], ["O", 0.9145, 0.61, 0.6833], ["O", 0.346, 0.7362, 0.8649], ["O", 0.078, 0.7713, 0.8577], ["Al", 0.0559, 0.4667, 0.5918], ["O", 0.189, 0.4487, 0.9497], ["O", 0.4446, 0.9411, 0.8241], ["Ge", 0.8412, 0.8541, 0.7743], ["Al", 0.6289, 0.2694, 0.9265], ["Ge", 0.9245, 0.2822, 0.5465], ["Al", 0.8665, 0.3635, 0.8867], ["Al", 0.9061, 0.4669, 0.7046], ["O", 0.7957, 0.7209, 0.7477], ["O", 0.5338, 0.037, 0.4651], ["Al", 0.6059, 0.5729, 0.9308], ["O", 0.1687, 0.1859, 0.7467], ["O", 0.5576, 0.2026, 0.9683], ["O", 0.5376, 0.9981, 0.7422], ["O", 0.9911, 0.0354, 0.4611], ["O", 0.1825, 0.5037, 0.8661], ["Ge", 0.7401, 0.8025, 0.5198], ["O", 0.2816, 0.4414, 0.7225], ["Al", 0.6735, 0.3782, 0.722], ["O", 0.3668, 0.1081, 0.6925], ["O", 0.7926, 0.9977, 0.7652], ["O", 0.5419, 0.6943, 0.606], ["O", 0.6948, 0.6661, 0.8977], ["Al", 0.8816, 0.1138, 0.9284], ["Ge", 0.7496, 0.8028, 0.8745], ["Al", 0.3441, 0.0449, 0.5843], ["O", 0.8711, 0.8722, 0.4206], ["O", 0.1196, 0.3985, 0.793], ["O", 0.248, 0.6964, 0.4604], ["O", 0.8074, 0.7431, 0.6195], ["O", 0.2444, 0.0631, 0.9622], ["O", 0.5857, 0.1834, 0.8825], ["O", 0.7107, 0.657, 0.5439], ["Al", 0.1662, 0.3729, 0.9022], ["O", 0.5803, 0.395, 0.6769], ["O", 0.3775, 0.3596, 0.9897], ["Al", 0.1895, 0.388, 0.6769], ["O", 0.7414, 0.5577, 0.9637], ["Al", 0.439, 0.8937, 0.7721], ["O", 0.8796, 0.8742, 0.9987], ["Al", 0.8554, 0.6343, 0.9286], ["Al", 0.8621, 0.0693, 0.492], ["Ge", 0.0849, 0.1665, 0.6181], ["O", 0.1433, 0.3291, 0.4385], ["Al", 0.0443, 0.4613, 0.8376], ["O", 0.7414, 0.9661, 0.5021], ["Al", 0.0346, 0.8884, 0.895], ["Ge", 0.5213, 0.4891, 0.7964], ["O", 0.7757, 0.186, 0.4655], ["O", 0.9689, 0.0689, 0.6331], ["Al", 0.4112, 0.3075, 0.6098], ["O", 0.1769, 0.6398, 0.7953], ["O", 0.7199, 0.2111, 0.6339], ["O", 0.3805, 0.8939, 0.5935], ["O", 0.3008, 0.2082, 0.4785]]}, "definitions": "The barrier for holes is the channel's valence edge less the insulator's, and that for electrons is the insulator's conduction edge less the channel's. By our own rule, the glass's valence edge passes over one filled level for every 20 anions, which in oxides usually puts it 0.2 to 0.7 eV under the highest, and with nitrogen can put it further. Its conduction edge passes over up to as many empty levels that are spread over fewer than ten atoms.", "run_times": ["r²SCAN and HSE06 on the channel's crystal in our DFT code (8 atoms): 26 s on 16 vCPUs (Intel Xeon).", "melt, quench and vibrations of the glass with PET-MAD, 6 runs (116 atoms): 2,377 to 3,209 s each on 4 vCPUs (AMD EPYC).", "r²SCAN relaxation of the glass in our DFT code, 6 runs (116 atoms): 170 to 387 s each on 16 vCPUs (AMD EPYC, Intel Xeon).", "levels of the glass in our DFT code, once with HSE06 and twice with dielectric-dependent PBE0, 6 runs (116 atoms): 204 to 743 s each on 16 vCPUs (AMD EPYC, Intel Xeon).", "melt and quench of the insulator on the channel with PET-MAD, 10 runs (239 atoms): 960 to 1,611 s each on 16 vCPUs (AMD EPYC, Intel Xeon).", "r²SCAN relaxation of the stack in our DFT code, 10 runs (239 atoms): 114 to 438 s each on 16 vCPUs (AMD EPYC, Intel Xeon)."]}